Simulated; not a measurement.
{"series": "Selective deposition: CCTBA [dicobalt hexacarbonyl tert-butylacetylene] on each surface", "what_changes": "the surface", "about": "These values are gathered from the members' own records, and the series may have further members that aren't given here. A pair of members is compared in the methods that have both. The methods disagree on it if two put it in opposite orders, each by more than any stated margin, and it's otherwise too close to tell if one is within that margin. Signs are counted likewise. A percentage is null where the mean size is within the margin. Agreement between methods doesn't show that they're right.", "quantities": [{"quantity": "the whole molecule's adsorption energy, in eV", "methods_and_checks": ["Plane-wave PAW DFT on slabs in the DFT code. Learned potentials proposed the structures, r²SCAN+rVV10 converged them, and any other method is a single point on those. Energies have no zero-point terms. The fastest of the searched reactions is taken for each member, by transition-state theory at 250 °C and 10 Pa, so its sort can change along the series. No rate can exceed the gas's collisions with a site. A star marks what is bound to the surface, and an amorphous face is one small patch, whose sites may not be typical. A product can fall back until its by-product leaves, or until a further step uses it up, which is assumed to take a second. An H atom that splits off an arriving molecule on a metal is assumed not to return. This method's transition states missed our check against measurements: r²SCAN+rVV10 put 18 of 19, mostly of small molecules on silicon and metals, lower against the gas than experiments do, and was off by 0.38 eV on average (76% of their mean size, or 3.7 decades in a rate at 250 °C), and rev-vdW-DF2 by 0.30 eV (59%). A second check judged r²SCAN+rVV10's mean errors by pass marks that we fixed beforehand. Its measurements are mostly of small molecules, and its desorptions mostly of weakly bound ones, near 200 K. The 55 free-energy barriers to desorption from metals were 22% off, mostly too high, which passes, but is no better than guessing one value for all (rev-vdW-DF2 was 30% off, mostly too low, and misses). Without Au and Ag r²SCAN+rVV10's error is 32%, which would miss. The 31 on bare oxides and graphite were 18% off, which passes (rev-vdW-DF2 was 29% off, and misses). The 20 prefactors of desorption were 1.5 decades off, mostly too high, which only just passes, but is no better than guessing one value for all. The 16 free-energy barriers to a first reaction on metals were 26% off, mostly too low, which misses (rev-vdW-DF2 was 26% off, mostly too low, and misses). The 14 free-energy barriers to a layer's decomposition on metals were 51% off, mostly too high, which misses, and is no better than guessing one value for all (rev-vdW-DF2 was 50% off, and misses). The worst was four times too high, in a perfect layer that left its fragments no free site, and 3 more layers gave no value. The 10 chances that a precursor reacts at a collision were 4.2 decades off, too high in 8, which misses, and is no better than guessing one value for all (rev-vdW-DF2 was 4.0 decades off, too high in 8, and misses). About half of those references are our estimates from the dose that saturates a face, whereas the calculation is for its best site. The 12 chances that H₂ or CH₄ reacts at a collision with a metal were 1.6 decades off, too high in 12, which passes (rev-vdW-DF2 was 1.0 decades off, too high in 10, and passes). The 43 full layers' densities were 27% off, which misses. On metals the outcome was right for 42 of 43 molecules that react on heating, and 18 of 27 that leave whole, which misses. Another 5 of its slowest cases hadn't ended. No rate was checked for a precursor of Mo, Ru or Hf, on a native oxide, or for any precursor on a layer. These are calculated steps on ideal slabs, and no forecast of whether or where a film grows, even where the methods agree. A rule that we built on such steps called 22 of 50 published cases of selective deposition rightly (44%), where always saying “no selectivity” gets 25."], "members": [{"member": "amorphous SiO₂ with 4.1 OH per nm²", "r²SCAN+rVV10": -1.11, "rev-vdW-DF2": -0.89, "optB88-vdW": -1.36, "HSE06-D3(BJ)": -1.17, "ωB97M-V": -1.16}, {"member": "amorphous Si₃N₄ with 4.3 NH₂ and 4.3 NH per nm²", "note": "The search for poses also met a reacted state at about -1.3 eV in r²SCAN+rVV10, below the bound molecule and every product on the surface that is given. No path to it is given, so the molecule may be held more firmly than these values and rates suggest.", "r²SCAN+rVV10": -0.97, "rev-vdW-DF2": -0.82, "optB88-vdW": -1.14, "HSE06-D3(BJ)": -1.06, "ωB97M-V": -1.01}, {"member": "bare Co(0001)", "note": "Its cell is the wider one.", "r²SCAN+rVV10": -4.59, "rev-vdW-DF2": -4.37, "optB88-vdW": -4.0}, {"member": "bare Cu(111)", "note": "Its cell is the wider one. The bound molecule has a bond far longer than in the gas (Co–Co, by 41%), so it's only loosely called whole. Its binding, and the barriers that count from it, are those of a molecule that has already opened or partly come apart. The lowest pose, at -2.14 eV in r²SCAN+rVV10, has one of the molecule's own bonds open. It isn't taken as the bound molecule, as a reaction's path opens such a bond on its way. That can be easy, and a molecule that settles in that pose is held more firmly, and may face higher barriers, than is given.", "r²SCAN+rVV10": -1.61, "rev-vdW-DF2": -0.77, "optB88-vdW": -0.78}, {"member": "bare Ru(0001)", "note": "The bound molecule has a bond far longer than in the gas (C–Co, by 35%), so it's only loosely called whole.", "r²SCAN+rVV10": -7.26, "rev-vdW-DF2": -6.34, "optB88-vdW": -5.81}, {"member": "bare TiN(100)", "note": "The bound molecule has a bond far longer than in the gas (Co–Co, by 29%), so it's only loosely called whole.", "r²SCAN+rVV10": -2.86, "rev-vdW-DF2": -2.14, "optB88-vdW": -2.51}, {"member": "methylated amorphous SiO₂ (a model of SiOCH), with 2.8 Si–CH₃ and 1.4 OH per nm²", "r²SCAN+rVV10": -0.75, "rev-vdW-DF2": -0.66, "optB88-vdW": -0.97, "HSE06-D3(BJ)": -0.85, "ωB97M-V": -0.82}], "agreement": {"margin": 0.03, "all methods": {"on_each_member's_sign": {"agree": 7, "disagree": 0}, "on_each_pair's_order": {"agree": 18, "disagree": 3}}, "rev-vdW-DF2 against r²SCAN+rVV10": {"on_each_member's_sign": {"agree": 7, "disagree": 0}, "on_each_pair's_order": {"agree": 19, "disagree": 2}, "mean_difference": 0.451, "mean_absolute_difference_as_percent_of_the_mean_size": 16.5, "mean_absolute_difference_in_changes_between_members_as_percent_of_their_mean_size": 15.3}, "optB88-vdW against r²SCAN+rVV10": {"on_each_member's_sign": {"agree": 7, "disagree": 0}, "on_each_pair's_order": {"agree": 18, "disagree": 3}, "mean_difference": 0.369, "mean_absolute_difference_as_percent_of_the_mean_size": 20.2, "mean_absolute_difference_in_changes_between_members_as_percent_of_their_mean_size": 27.9}, "HSE06-D3(BJ) against r²SCAN+rVV10": {"on_each_member's_sign": {"agree": 3, "disagree": 0}, "on_each_pair's_order": {"agree": 3, "disagree": 0}, "mean_difference": -0.0833, "mean_absolute_difference_as_percent_of_the_mean_size": 8.8, "mean_absolute_difference_in_changes_between_members_as_percent_of_their_mean_size": 11.1}, "ωB97M-V against r²SCAN+rVV10": {"on_each_member's_sign": {"agree": 3, "disagree": 0}, "on_each_pair's_order": {"agree": 3, "disagree": 0}, "mean_difference": -0.0533, "mean_absolute_difference_as_percent_of_the_mean_size": 5.7, "mean_absolute_difference_in_changes_between_members_as_percent_of_their_mean_size": 8.3}}}, {"quantity": "the energy of the fastest reaction's top, from the reactants, in eV", "methods_and_checks": ["Plane-wave PAW DFT on slabs in the DFT code. Learned potentials proposed the structures, r²SCAN+rVV10 converged them, and any other method is a single point on those. Energies have no zero-point terms. The fastest of the searched reactions is taken for each member, by transition-state theory at 250 °C and 10 Pa, so its sort can change along the series. No rate can exceed the gas's collisions with a site. A star marks what is bound to the surface, and an amorphous face is one small patch, whose sites may not be typical. A product can fall back until its by-product leaves, or until a further step uses it up, which is assumed to take a second. An H atom that splits off an arriving molecule on a metal is assumed not to return. This method's transition states missed our check against measurements: r²SCAN+rVV10 put 18 of 19, mostly of small molecules on silicon and metals, lower against the gas than experiments do, and was off by 0.38 eV on average (76% of their mean size, or 3.7 decades in a rate at 250 °C), and rev-vdW-DF2 by 0.30 eV (59%). A second check judged r²SCAN+rVV10's mean errors by pass marks that we fixed beforehand. Its measurements are mostly of small molecules, and its desorptions mostly of weakly bound ones, near 200 K. The 55 free-energy barriers to desorption from metals were 22% off, mostly too high, which passes, but is no better than guessing one value for all (rev-vdW-DF2 was 30% off, mostly too low, and misses). Without Au and Ag r²SCAN+rVV10's error is 32%, which would miss. The 31 on bare oxides and graphite were 18% off, which passes (rev-vdW-DF2 was 29% off, and misses). The 20 prefactors of desorption were 1.5 decades off, mostly too high, which only just passes, but is no better than guessing one value for all. The 16 free-energy barriers to a first reaction on metals were 26% off, mostly too low, which misses (rev-vdW-DF2 was 26% off, mostly too low, and misses). The 14 free-energy barriers to a layer's decomposition on metals were 51% off, mostly too high, which misses, and is no better than guessing one value for all (rev-vdW-DF2 was 50% off, and misses). The worst was four times too high, in a perfect layer that left its fragments no free site, and 3 more layers gave no value. The 10 chances that a precursor reacts at a collision were 4.2 decades off, too high in 8, which misses, and is no better than guessing one value for all (rev-vdW-DF2 was 4.0 decades off, too high in 8, and misses). About half of those references are our estimates from the dose that saturates a face, whereas the calculation is for its best site. The 12 chances that H₂ or CH₄ reacts at a collision with a metal were 1.6 decades off, too high in 12, which passes (rev-vdW-DF2 was 1.0 decades off, too high in 10, and passes). The 43 full layers' densities were 27% off, which misses. On metals the outcome was right for 42 of 43 molecules that react on heating, and 18 of 27 that leave whole, which misses. Another 5 of its slowest cases hadn't ended. No rate was checked for a precursor of Mo, Ru or Hf, on a native oxide, or for any precursor on a layer. These are calculated steps on ideal slabs, and no forecast of whether or where a film grows, even where the methods agree. A rule that we built on such steps called 22 of 50 published cases of selective deposition rightly (44%), where always saying “no selectivity” gets 25."], "members": [{"member": "amorphous SiO₂ with 4.1 OH per nm²", "note": "CCTBA → Co₂(CO)₅(C₆H₁₀)* + CO. Its top is the highest structure on the lowest way through all that DFT's search calculated, and may be no true saddle. Its top has no imaginary vibration among the atoms that were moved, so it's very flat, or needs more of the face to move.", "r²SCAN+rVV10": 0.69, "rev-vdW-DF2": 0.68, "optB88-vdW": 0.26, "HSE06-D3(BJ)": 0.36, "ωB97M-V": 0.32}, {"member": "amorphous Si₃N₄ with 4.3 NH₂ and 4.3 NH per nm²", "note": "CCTBA → Co₂(CO)₅(C₆H₁₀)* + CO. The search for poses also met a reacted state at about -1.3 eV in r²SCAN+rVV10, below the bound molecule and every product on the surface that is given. No path to it is given, so the molecule may be held more firmly than these values and rates suggest.", "r²SCAN+rVV10": 0.52, "rev-vdW-DF2": 0.55, "optB88-vdW": 0.13, "HSE06-D3(BJ)": 0.28, "ωB97M-V": 0.23}, {"member": "bare Co(0001)", "note": "CCTBA → C₁₂H₉Co₂O₆* + H*, by C–H scission. Its cell is the wider one.", "r²SCAN+rVV10": -4.19, "rev-vdW-DF2": -4.14, "optB88-vdW": -3.77}, {"member": "bare Ru(0001)", "note": "CCTBA → C₁₂H₉Co₂O₆* + H*, by C–H scission. The bound molecule has a bond far longer than in the gas (C–Co, by 35%), so it's only loosely called whole.", "r²SCAN+rVV10": -7.03, "rev-vdW-DF2": -6.11, "optB88-vdW": -5.57}, {"member": "methylated amorphous SiO₂ (a model of SiOCH), with 2.8 Si–CH₃ and 1.4 OH per nm²", "note": "CCTBA → Co₂(CO)₅(C₆H₁₀)* + CO. Its top is no saddle, but a structure on the way that stands in for one, so it's rough. Another reaction is quicker, but mostly turns back (O–H* + CCTBA → O–Co₂(CO)₆(C₆H₁₀·H)*).", "rev-vdW-DF2": 0.82, "optB88-vdW": 0.47, "HSE06-D3(BJ)": 0.5, "ωB97M-V": 0.44}]}, {"quantity": "the fastest reaction's barrier from the bound molecule, in eV", "methods_and_checks": ["Plane-wave PAW DFT on slabs in the DFT code. Learned potentials proposed the structures, r²SCAN+rVV10 converged them, and any other method is a single point on those. Energies have no zero-point terms. The fastest of the searched reactions is taken for each member, by transition-state theory at 250 °C and 10 Pa, so its sort can change along the series. No rate can exceed the gas's collisions with a site. A star marks what is bound to the surface, and an amorphous face is one small patch, whose sites may not be typical. A product can fall back until its by-product leaves, or until a further step uses it up, which is assumed to take a second. An H atom that splits off an arriving molecule on a metal is assumed not to return. This method's transition states missed our check against measurements: r²SCAN+rVV10 put 18 of 19, mostly of small molecules on silicon and metals, lower against the gas than experiments do, and was off by 0.38 eV on average (76% of their mean size, or 3.7 decades in a rate at 250 °C), and rev-vdW-DF2 by 0.30 eV (59%). A second check judged r²SCAN+rVV10's mean errors by pass marks that we fixed beforehand. Its measurements are mostly of small molecules, and its desorptions mostly of weakly bound ones, near 200 K. The 55 free-energy barriers to desorption from metals were 22% off, mostly too high, which passes, but is no better than guessing one value for all (rev-vdW-DF2 was 30% off, mostly too low, and misses). Without Au and Ag r²SCAN+rVV10's error is 32%, which would miss. The 31 on bare oxides and graphite were 18% off, which passes (rev-vdW-DF2 was 29% off, and misses). The 20 prefactors of desorption were 1.5 decades off, mostly too high, which only just passes, but is no better than guessing one value for all. The 16 free-energy barriers to a first reaction on metals were 26% off, mostly too low, which misses (rev-vdW-DF2 was 26% off, mostly too low, and misses). The 14 free-energy barriers to a layer's decomposition on metals were 51% off, mostly too high, which misses, and is no better than guessing one value for all (rev-vdW-DF2 was 50% off, and misses). The worst was four times too high, in a perfect layer that left its fragments no free site, and 3 more layers gave no value. The 10 chances that a precursor reacts at a collision were 4.2 decades off, too high in 8, which misses, and is no better than guessing one value for all (rev-vdW-DF2 was 4.0 decades off, too high in 8, and misses). About half of those references are our estimates from the dose that saturates a face, whereas the calculation is for its best site. The 12 chances that H₂ or CH₄ reacts at a collision with a metal were 1.6 decades off, too high in 12, which passes (rev-vdW-DF2 was 1.0 decades off, too high in 10, and passes). The 43 full layers' densities were 27% off, which misses. On metals the outcome was right for 42 of 43 molecules that react on heating, and 18 of 27 that leave whole, which misses. Another 5 of its slowest cases hadn't ended. No rate was checked for a precursor of Mo, Ru or Hf, on a native oxide, or for any precursor on a layer. These are calculated steps on ideal slabs, and no forecast of whether or where a film grows, even where the methods agree. A rule that we built on such steps called 22 of 50 published cases of selective deposition rightly (44%), where always saying “no selectivity” gets 25."], "members": [{"member": "amorphous SiO₂ with 4.1 OH per nm²", "note": "CCTBA → Co₂(CO)₅(C₆H₁₀)* + CO. Its top is the highest structure on the lowest way through all that DFT's search calculated, and may be no true saddle. Its top has no imaginary vibration among the atoms that were moved, so it's very flat, or needs more of the face to move.", "r²SCAN+rVV10": 1.8, "rev-vdW-DF2": 1.57, "optB88-vdW": 1.62, "HSE06-D3(BJ)": 1.52, "ωB97M-V": 1.48}, {"member": "amorphous Si₃N₄ with 4.3 NH₂ and 4.3 NH per nm²", "note": "CCTBA → Co₂(CO)₅(C₆H₁₀)* + CO. The search for poses also met a reacted state at about -1.3 eV in r²SCAN+rVV10, below the bound molecule and every product on the surface that is given. No path to it is given, so the molecule may be held more firmly than these values and rates suggest.", "r²SCAN+rVV10": 1.49, "rev-vdW-DF2": 1.37, "optB88-vdW": 1.27, "HSE06-D3(BJ)": 1.34, "ωB97M-V": 1.24}, {"member": "bare Co(0001)", "note": "CCTBA → C₁₂H₉Co₂O₆* + H*, by C–H scission. Its cell is the wider one.", "r²SCAN+rVV10": 0.39, "rev-vdW-DF2": 0.23, "optB88-vdW": 0.24}, {"member": "bare Ru(0001)", "note": "CCTBA → C₁₂H₉Co₂O₆* + H*, by C–H scission. The bound molecule has a bond far longer than in the gas (C–Co, by 35%), so it's only loosely called whole.", "r²SCAN+rVV10": 0.23, "rev-vdW-DF2": 0.22, "optB88-vdW": 0.24}, {"member": "methylated amorphous SiO₂ (a model of SiOCH), with 2.8 Si–CH₃ and 1.4 OH per nm²", "note": "CCTBA → Co₂(CO)₅(C₆H₁₀)* + CO. Its top is no saddle, but a structure on the way that stands in for one, so it's rough. Another reaction is quicker, but mostly turns back (O–H* + CCTBA → O–Co₂(CO)₆(C₆H₁₀·H)*).", "rev-vdW-DF2": 1.48, "optB88-vdW": 1.44, "HSE06-D3(BJ)": 1.35, "ωB97M-V": 1.26}]}, {"quantity": "the fastest reaction's effective free-energy barrier G at 250 °C and 10 Pa, in eV, such that its rate for a site is (kT/h) exp(−G/kT)", "methods_and_checks": ["Plane-wave PAW DFT on slabs in the DFT code. Learned potentials proposed the structures, r²SCAN+rVV10 converged them, and any other method is a single point on those. Energies have no zero-point terms. The fastest of the searched reactions is taken for each member, by transition-state theory at 250 °C and 10 Pa, so its sort can change along the series. No rate can exceed the gas's collisions with a site. A star marks what is bound to the surface, and an amorphous face is one small patch, whose sites may not be typical. A product can fall back until its by-product leaves, or until a further step uses it up, which is assumed to take a second. An H atom that splits off an arriving molecule on a metal is assumed not to return. This method's transition states missed our check against measurements: r²SCAN+rVV10 put 18 of 19, mostly of small molecules on silicon and metals, lower against the gas than experiments do, and was off by 0.38 eV on average (76% of their mean size, or 3.7 decades in a rate at 250 °C), and rev-vdW-DF2 by 0.30 eV (59%). A second check judged r²SCAN+rVV10's mean errors by pass marks that we fixed beforehand. Its measurements are mostly of small molecules, and its desorptions mostly of weakly bound ones, near 200 K. The 55 free-energy barriers to desorption from metals were 22% off, mostly too high, which passes, but is no better than guessing one value for all (rev-vdW-DF2 was 30% off, mostly too low, and misses). Without Au and Ag r²SCAN+rVV10's error is 32%, which would miss. The 31 on bare oxides and graphite were 18% off, which passes (rev-vdW-DF2 was 29% off, and misses). The 20 prefactors of desorption were 1.5 decades off, mostly too high, which only just passes, but is no better than guessing one value for all. The 16 free-energy barriers to a first reaction on metals were 26% off, mostly too low, which misses (rev-vdW-DF2 was 26% off, mostly too low, and misses). The 14 free-energy barriers to a layer's decomposition on metals were 51% off, mostly too high, which misses, and is no better than guessing one value for all (rev-vdW-DF2 was 50% off, and misses). The worst was four times too high, in a perfect layer that left its fragments no free site, and 3 more layers gave no value. The 10 chances that a precursor reacts at a collision were 4.2 decades off, too high in 8, which misses, and is no better than guessing one value for all (rev-vdW-DF2 was 4.0 decades off, too high in 8, and misses). About half of those references are our estimates from the dose that saturates a face, whereas the calculation is for its best site. The 12 chances that H₂ or CH₄ reacts at a collision with a metal were 1.6 decades off, too high in 12, which passes (rev-vdW-DF2 was 1.0 decades off, too high in 10, and passes). The 43 full layers' densities were 27% off, which misses. On metals the outcome was right for 42 of 43 molecules that react on heating, and 18 of 27 that leave whole, which misses. Another 5 of its slowest cases hadn't ended. No rate was checked for a precursor of Mo, Ru or Hf, on a native oxide, or for any precursor on a layer. These are calculated steps on ideal slabs, and no forecast of whether or where a film grows, even where the methods agree. A rule that we built on such steps called 22 of 50 published cases of selective deposition rightly (44%), where always saying “no selectivity” gets 25."], "members": [{"member": "amorphous SiO₂ with 4.1 OH per nm²", "note": "CCTBA → Co₂(CO)₅(C₆H₁₀)* + CO. Its top is the highest structure on the lowest way through all that DFT's search calculated, and may be no true saddle. Its top has no imaginary vibration among the atoms that were moved, so it's very flat, or needs more of the face to move. In r²SCAN+rVV10 that rate is 10^-7.8 s⁻¹.", "r²SCAN+rVV10": 2.16, "rev-vdW-DF2": 2.15, "optB88-vdW": 1.73, "HSE06-D3(BJ)": 1.83, "ωB97M-V": 1.79}, {"member": "amorphous Si₃N₄ with 4.3 NH₂ and 4.3 NH per nm²", "note": "CCTBA → Co₂(CO)₅(C₆H₁₀)* + CO. In r²SCAN+rVV10 that rate is 10^-6.0 s⁻¹. The search for poses also met a reacted state at about -1.3 eV in r²SCAN+rVV10, below the bound molecule and every product on the surface that is given. No path to it is given, so the molecule may be held more firmly than these values and rates suggest.", "r²SCAN+rVV10": 1.97, "rev-vdW-DF2": 2.0, "optB88-vdW": 1.58, "HSE06-D3(BJ)": 1.72, "ωB97M-V": 1.68}, {"member": "bare Co(0001)", "note": "CCTBA → C₁₂H₉Co₂O₆* + H*, by C–H scission. In r²SCAN+rVV10 that rate is 10^4.1 s⁻¹. Even unreacted, the molecule stays bound for over a second. Its cell is the wider one.", "r²SCAN+rVV10": 0.93, "rev-vdW-DF2": 0.93, "optB88-vdW": 0.93}, {"member": "bare Ru(0001)", "note": "CCTBA → C₁₂H₉Co₂O₆* + H*, by C–H scission. In r²SCAN+rVV10 that rate is 10^4.1 s⁻¹. Even unreacted, the molecule stays bound for over a second. The bound molecule has a bond far longer than in the gas (C–Co, by 35%), so it's only loosely called whole.", "r²SCAN+rVV10": 0.93, "rev-vdW-DF2": 0.93, "optB88-vdW": 0.93}, {"member": "methylated amorphous SiO₂ (a model of SiOCH), with 2.8 Si–CH₃ and 1.4 OH per nm²", "note": "CCTBA → Co₂(CO)₅(C₆H₁₀)* + CO. Its top is no saddle, but a structure on the way that stands in for one, so it's rough. Another reaction is quicker, but mostly turns back (O–H* + CCTBA → O–Co₂(CO)₆(C₆H₁₀·H)*). In r²SCAN+rVV10 that rate is 10^-12.7 s⁻¹.", "rev-vdW-DF2": 2.65, "optB88-vdW": 2.29, "HSE06-D3(BJ)": 2.33, "ωB97M-V": 2.27}]}]}